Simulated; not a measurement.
{"material": "amorphous Ta₀.₈Si₀.₂O₁.₄₆N₀.₆₃ on Si", "family": "amorphous insulators on silicon, germanium and other cubic channels", "design": {"channel": "Si", "host": "Ta", "guest": "Si", "share": 0.2, "nitrogen": 0.3}, "what": "one cell of amorphous Ta₀.₈Si₀.₂O₁.₄₆N₀.₆₃", "formula": "Ta28N22O51Si7", "method": "Quenched from the melt with the learned potential PET-MAD, which also gave the vibrations, and relaxed with its cell in r²SCAN (our DFT code). The gap with vibrations is from one snapshot, so its difference from the gap at rest is noisy. A gap is at Γ. It passes over one filled level for every 20 anions, and up to as many empty ones that are spread over fewer than ten atoms. The optical permittivity is from r²SCAN in VASP.", "check_against_measurements": {"summary": "This method failed its check, against internal photoemission from one group on 12 channels and photoemission from seven groups on silicon. Between channels, a change in the insulator's conduction edge over the channel's valence edge was 0.68 eV off (root mean square), where 0.5 was allowed and predicting no change gives 0.70. A change of insulator was 0.69 eV off for electrons, against 0.64, and 0.87 for holes, against 0.92. Without silica, both were about twice as far off as predicting no change. Against internal photoemission, the conduction edges of insulators other than silica lay 0.5 eV too low on silicon, on average, and 0.5 eV too high on germanium. Barriers for holes were 0.7 eV too high on average, and Al₂O₃'s and HfO₂'s on silicon 0.9 to 2.3 eV too high. Nine of the alloy channels weren't compared, SiGe among them. The channel's gap, which the barrier for electrons subtracts, is unchecked, as are the density, the permittivity and the bonds.", "properties": {}}, "caveats": ["By our own rule, a cell is partly crystallised if its cations' strongest Bragg peak is over half a perfect crystal's. Glassy ones have 0.15 to 0.4 of it, and some lie between.", "The hybrid's gaps of these glasses can miss those of real films by about 2 eV either way. Silica's is 9.9 eV against a measured 8.9 (Afanas'ev and Stesmans, 2000)."], "quench_ps": 13.8, "partly_crystallised": false, "density_g_cm3": 6.869, "optical_permittivity_zz": 4.642, "gap_ev": {"r2scan": 2.776, "hse06": 3.567, "dielectric_dependent_pbe0": 4.053, "dielectric_dependent_pbe0_with_vibrations": 4.305}, "cations": {"Si": {"anions_around": 4.0, "median_bond_angstrom": 1.64}, "Ta": {"anions_around": 5.5, "median_bond_angstrom": 1.995}}, "largest_force_left_ev_angstrom": 0.064, "structure_from_learned_potential": {"lattice_angstrom": [[11.569, 0.0, 0.0], [0.0, 11.569, 0.0], [0.0, 0.0, 11.569]], "sites_fractional": [["N", 0.3194, 0.9643, 0.872], ["O", 0.448, 0.4941, 0.3082], ["O", 0.6808, 0.7489, 0.1452], ["O", 0.9105, 0.7115, 0.1959], ["N", 0.3033, 0.8012, 0.4307], ["O", 0.3123, 0.8404, 0.089], ["O", 0.7729, 0.2416, 0.3523], ["Ta", 0.9503, 0.5542, 0.5222], ["Ta", 0.6448, 0.7396, 0.9786], ["O", 0.4632, 0.0652, 0.0152], ["Ta", 0.7129, 0.2722, 0.2016], ["O", 0.6668, 0.4733, 0.7055], ["N", 0.3192, 0.0821, 0.3628], ["Ta", 0.4587, 0.5386, 0.1452], ["Ta", 0.3367, 0.3771, 0.7924], ["O", 0.4331, 0.7292, 0.6372], ["Ta", 0.1279, 0.9941, 0.6968], ["O", 0.7519, 0.8564, 0.3151], ["N", 0.4486, 0.9512, 0.5698], ["O", 0.1507, 0.288, 0.4526], ["Ta", 0.4277, 0.4435, 0.4617], ["Ta", 0.9148, 0.943, 0.9193], ["Ta", 0.3206, 0.8004, 0.2448], ["O", 0.7392, 0.2754, 0.5794], ["N", 0.8019, 0.9864, 0.5241], ["N", 0.2756, 0.3087, 0.9557], ["Ta", 0.259, 0.1403, 0.9228], ["O", 0.0199, 0.5423, 0.3697], ["O", 0.3037, 0.2878, 0.1888], ["N", 0.9662, 0.9333, 0.0974], ["Si", 0.9671, 0.4464, 0.7863], ["N", 0.6756, 0.2151, 0.0236], ["O", 0.2718, 0.5189, 0.8346], ["N", 0.0008, 0.4322, 0.6364], ["Ta", 0.25, 0.2213, 0.3283], ["N", 0.8681, 0.2789, 0.1242], ["Si", 0.4682, 0.9686, 0.9071], ["N", 0.1159, 0.9691, 0.4938], ["O", 0.8195, 0.9057, 0.7893], ["Si", 0.7336, 0.5233, 0.8178], ["N", 0.0662, 0.9161, 0.8552], ["N", 0.2692, 0.0705, 0.6278], ["O", 0.1136, 0.1698, 0.2478], ["Ta", 0.6038, 0.3297, 0.652], ["Ta", 0.834, 0.2569, 0.9713], ["Ta", 0.2891, 0.707, 0.5617], ["Si", 0.8194, 0.3012, 0.4683], ["N", 0.1803, 0.0446, 0.0456], ["O", 0.3745, 0.1972, 0.7985], ["O", 0.4398, 0.4, 0.6366], ["Ta", 0.2879, 0.9764, 0.4827], ["N", 0.7289, 0.4254, 0.9314], ["Ta", 0.4356, 0.0858, 0.6718], ["Ta", 0.8265, 0.8554, 0.1608], ["O", 0.9297, 0.3242, 0.8402], ["O", 0.5107, 0.9112, 0.2443], ["O", 0.4768, 0.4218, 0.8553], ["O", 0.0762, 0.5624, 0.1099], ["O", 0.0345, 0.131, 0.6378], ["O", 0.5162, 0.1952, 0.5886], ["O", 0.0585, 0.5028, 0.8754], ["O", 0.5471, 0.6149, 0.0334], ["Ta", 0.6129, 0.7735, 0.305], ["Si", 0.6957, 0.4903, 0.3811], ["O", 0.9382, 0.2292, 0.4898], ["O", 0.5507, 0.7851, 0.452], ["O", 0.6479, 0.8236, 0.6462], ["O", 0.7223, 0.9863, 0.127], ["O", 0.5973, 0.4373, 0.474], ["O", 0.0417, 0.7748, 0.3658], ["O", 0.9621, 0.0187, 0.3298], ["Si", 0.3408, 0.3605, 0.0755], ["Ta", 0.1757, 0.5641, 0.9721], ["N", 0.3079, 0.5106, 0.0828], ["O", 0.5288, 0.0212, 0.7924], ["O", 0.2137, 0.6833, 0.242], ["O", 0.1179, 0.6451, 0.5562], ["O", 0.3174, 0.5545, 0.5048], ["O", 0.1971, 0.8282, 0.6467], ["O", 0.8079, 0.8167, 0.9915], ["Ta", 0.5923, 0.3383, 0.9467], ["O", 0.1785, 0.7196, 0.9548], ["N", 0.4912, 0.3793, 0.0855], ["Ta", 0.0476, 0.6473, 0.2502], ["N", 0.8955, 0.7102, 0.5567], ["Ta", 0.5693, 0.0365, 0.1487], ["O", 0.8662, 0.5433, 0.7768], ["O", 0.3648, 0.3082, 0.4215], ["O", 0.6154, 0.2585, 0.7931], ["O", 0.6851, 0.6509, 0.8462], ["O", 0.6752, 0.6242, 0.3527], ["Ta", 0.0772, 0.0175, 0.2004], ["Ta", 0.204, 0.8952, 0.9661], ["Ta", 0.0538, 0.8003, 0.5262], ["Ta", 0.0859, 0.2865, 0.5965], ["O", 0.2103, 0.3279, 0.6862], ["Si", 0.5239, 0.8275, 0.5834], ["N", 0.8223, 0.4536, 0.4548], ["O", 0.4569, 0.6996, 0.2339], ["O", 0.6815, 0.4267, 0.2546], ["N", 0.5855, 0.1652, 0.2356], ["O", 0.1458, 0.1276, 0.8168], ["O", 0.8857, 0.1011, 0.9279], ["Ta", 0.9513, 0.0474, 0.4933], ["O", 0.1884, 0.9184, 0.2559], ["Ta", 0.8119, 0.8608, 0.6276], ["N", 0.5422, 0.8535, 0.9503], ["N", 0.979, 0.9163, 0.6322]]}, "structure_after_r2scan": {"lattice_angstrom": [[11.762, 0.015, 0.106], [0.015, 11.452, 0.064], [0.106, 0.064, 11.464]], "sites_fractional": [["N", 0.3243, 0.9665, 0.8744], ["O", 0.4494, 0.4979, 0.3063], ["O", 0.6858, 0.7471, 0.1453], ["O", 0.9102, 0.7041, 0.1969], ["N", 0.2973, 0.7994, 0.4336], ["O", 0.3092, 0.8374, 0.0885], ["O", 0.7811, 0.2386, 0.3546], ["Ta", 0.947, 0.5523, 0.5235], ["Ta", 0.6497, 0.7462, 0.9785], ["O", 0.461, 0.0766, 0.0145], ["Ta", 0.7187, 0.27, 0.2067], ["O", 0.6666, 0.4745, 0.7042], ["N", 0.32, 0.0784, 0.3583], ["Ta", 0.4573, 0.543, 0.1414], ["Ta", 0.3387, 0.3808, 0.7872], ["O", 0.4304, 0.7277, 0.638], ["Ta", 0.1249, 0.9934, 0.6961], ["O", 0.7527, 0.8527, 0.3183], ["N", 0.4439, 0.9503, 0.5715], ["O", 0.1499, 0.2828, 0.4548], ["Ta", 0.4267, 0.4422, 0.4593], ["Ta", 0.9178, 0.9388, 0.9193], ["Ta", 0.3091, 0.7928, 0.2467], ["O", 0.7382, 0.2734, 0.5808], ["N", 0.8033, 0.9912, 0.5274], ["N", 0.2733, 0.3147, 0.9548], ["Ta", 0.2582, 0.144, 0.924], ["O", 0.0208, 0.5323, 0.372], ["O", 0.3029, 0.2906, 0.1881], ["N", 0.9692, 0.9297, 0.0967], ["Si", 0.9664, 0.4487, 0.7873], ["N", 0.6725, 0.2071, 0.0263], ["O", 0.2753, 0.525, 0.8297], ["N", 0.9989, 0.4306, 0.6376], ["Ta", 0.2488, 0.2198, 0.3274], ["N", 0.8683, 0.2751, 0.1197], ["Si", 0.4693, 0.9762, 0.9104], ["N", 0.1178, 0.9708, 0.4941], ["O", 0.8193, 0.9017, 0.7909], ["Si", 0.7319, 0.5234, 0.8168], ["N", 0.0691, 0.9166, 0.854], ["N", 0.2667, 0.0707, 0.6279], ["O", 0.1158, 0.1685, 0.2472], ["Ta", 0.6032, 0.3298, 0.6504], ["Ta", 0.8299, 0.2524, 0.9686], ["Ta", 0.2871, 0.7031, 0.5678], ["Si", 0.8214, 0.3025, 0.4707], ["N", 0.1801, 0.043, 0.0453], ["O", 0.3712, 0.2014, 0.795], ["O", 0.4403, 0.4026, 0.6359], ["Ta", 0.2876, 0.9758, 0.4833], ["N", 0.7242, 0.4232, 0.9314], ["Ta", 0.4325, 0.0865, 0.6706], ["Ta", 0.8284, 0.8531, 0.1648], ["O", 0.9277, 0.3255, 0.843], ["O", 0.5344, 0.9197, 0.2335], ["O", 0.4767, 0.4173, 0.8543], ["O", 0.0771, 0.5522, 0.1099], ["O", 0.0301, 0.1298, 0.6443], ["O", 0.5156, 0.1966, 0.5867], ["O", 0.0601, 0.5051, 0.8703], ["O", 0.5457, 0.625, 0.0321], ["Ta", 0.6097, 0.7805, 0.3016], ["Si", 0.6939, 0.4917, 0.3824], ["O", 0.9395, 0.2333, 0.4948], ["O", 0.5432, 0.787, 0.4492], ["O", 0.6464, 0.824, 0.6409], ["O", 0.7362, 0.99, 0.1274], ["O", 0.5948, 0.433, 0.4731], ["O", 0.0427, 0.7692, 0.3636], ["O", 0.9622, 0.0165, 0.3311], ["Si", 0.3403, 0.3651, 0.0736], ["Ta", 0.176, 0.5613, 0.97], ["N", 0.3089, 0.5162, 0.0802], ["O", 0.5268, 0.0266, 0.7904], ["O", 0.2095, 0.6731, 0.2424], ["O", 0.1158, 0.6425, 0.5602], ["O", 0.3162, 0.5525, 0.5048], ["O", 0.1945, 0.8257, 0.6495], ["O", 0.8142, 0.813, 0.9932], ["Ta", 0.5907, 0.3347, 0.9472], ["O", 0.1763, 0.7181, 0.9552], ["N", 0.488, 0.382, 0.0838], ["Ta", 0.044, 0.6383, 0.2493], ["N", 0.8958, 0.7103, 0.5569], ["Ta", 0.5847, 0.0503, 0.135], ["O", 0.8642, 0.5436, 0.778], ["O", 0.3611, 0.3077, 0.4207], ["O", 0.6166, 0.2559, 0.7926], ["O", 0.686, 0.6532, 0.8463], ["O", 0.6687, 0.625, 0.3527], ["Ta", 0.0749, 0.0161, 0.2007], ["Ta", 0.2076, 0.8947, 0.9663], ["Ta", 0.0567, 0.798, 0.5237], ["Ta", 0.0871, 0.2845, 0.6012], ["O", 0.2094, 0.3331, 0.6866], ["Si", 0.5219, 0.8264, 0.5831], ["N", 0.8188, 0.4557, 0.4558], ["O", 0.452, 0.7076, 0.2341], ["O", 0.6845, 0.4251, 0.2558], ["N", 0.591, 0.1665, 0.2415], ["O", 0.1485, 0.1298, 0.8183], ["O", 0.8865, 0.0978, 0.9259], ["Ta", 0.9507, 0.0491, 0.4966], ["O", 0.183, 0.9136, 0.2548], ["Ta", 0.8113, 0.8597, 0.6296], ["N", 0.5524, 0.8687, 0.9593], ["N", 0.9776, 0.913, 0.6304]]}, "run_times": ["r²SCAN and HSE06 on the channel's crystal in our DFT code (8 atoms): 26 s on 16 vCPUs (Intel Xeon).", "melt, quench and vibrations of the glass with PET-MAD, 6 runs (108 atoms): 2,252 to 3,412 s each on 4 vCPUs (AMD EPYC).", "r²SCAN relaxation of the glass in our DFT code, 6 runs (108 atoms): 176 to 829 s each on 16 vCPUs (AMD EPYC, Intel Xeon).", "levels of the glass in our DFT code, once with HSE06 and twice with dielectric-dependent PBE0, 6 runs (108 atoms): 204 to 554 s each on 16 vCPUs (AMD EPYC, Intel Xeon).", "melt and quench of the insulator on the channel with PET-MAD, 10 runs (210 atoms): 509 to 2,098 s each on 16 vCPUs (AMD EPYC, Intel Xeon).", "r²SCAN relaxation of the stack in our DFT code, 10 runs (210 atoms): 79 to 301 s each on 16 vCPUs (AMD EPYC, Intel Xeon)."]}